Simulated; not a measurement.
{"formula": "BaTm2O4", "space_group": "Pnma", "property": "infrared spectrum", "method": {"name": "r²SCAN, from the harmonic vibrations at Γ and the Born charges", "program": "our DFT code", "known_error": "In our tests of r²SCAN on 200 measured infrared and Raman lines of 41 crystals, half of the frequencies were within 1.6% and nine in ten within 7%, soft ones worst, but no intensity was compared with a measurement; none of those tests used our PAW files with 4f in the core."}, "notes": ["By symmetry, the optical modes are 14Ag + 7B1g + 14B2g + 7B3g, seen in Raman spectra alone; 13B1u + 6B2u + 13B3u, seen in infrared spectra alone; and 7Au, seen in neither.", "Only a few kinds of bond are examined in naming a mode's motion, so it may also stretch others.", "The lines are at their harmonic, transverse frequencies. Stability away from Γ wasn't calculated. Intensities are areas, averaged over directions and for a mole of the formula as it's written. A relative one has the largest as 100, and is null where symmetry forbids the line. Brackets give the direction of the field that is absorbed. Only the main shares of the kinetic energy are given.", "The remaining notes are on the crystal's structure and ground state.", "Tm is calculated as trivalent, with its 4f electrons held in the core, so their moment and levels are left out. Its PAW file is pslibrary's, regenerated with an added f projector that was set by agreement with VASP.", "Tm's empty 4f level may really lie below the conduction band, and narrow the gap.", "The gap in r²SCAN is usually too narrow, unless a real 4f level lies inside it."], "caution": "The crystal's structure or ground state is in some doubt; see the notes after the results.", "values": {"infrared_active_lines": 32, "strongest_line_cm-1": 257, "its_intensity_km_per_mol": 1889, "total_intensity_km_per_mol": 5433, "highest_polar_longitudinal_frequency_cm-1": 584, "lines": [{"frequency_cm-1": 52, "symmetry": "Au", "relative_intensity": null, "raman_active": false, "kinetic_energy": "Tm 61%, Ba 33%"}, {"frequency_cm-1": 66, "symmetry": "B1g", "relative_intensity": null, "raman_active": true, "kinetic_energy": "Ba 89%"}, {"frequency_cm-1": 67, "symmetry": "Au", "relative_intensity": null, "raman_active": false, "kinetic_energy": "Tm 82%"}, {"frequency_cm-1": 69, "symmetry": "B1u (∥ c)", "relative_intensity": 0, "raman_active": false, "kinetic_energy": "Tm 55%, Ba 38%"}, {"frequency_cm-1": 70, "symmetry": "B2u (∥ b)", "relative_intensity": 0, "raman_active": false, "kinetic_energy": "Tm 57%, Ba 41%"}, {"frequency_cm-1": 71, "symmetry": "B3g", "relative_intensity": null, "raman_active": true, "kinetic_energy": "Ba 99%"}, {"frequency_cm-1": 72, "symmetry": "Ag", "relative_intensity": null, "raman_active": true, "kinetic_energy": "Tm 68%, Ba 25%"}, {"frequency_cm-1": 73, "symmetry": "B3u (∥ a)", "relative_intensity": 0, "raman_active": false, "kinetic_energy": "Tm 53%, Ba 38%"}, {"frequency_cm-1": 79, "symmetry": "Au", "relative_intensity": null, "raman_active": false, "kinetic_energy": "Ba 54%, Tm 44%"}, {"frequency_cm-1": 80, "symmetry": "B1g", "relative_intensity": null, "raman_active": true, "kinetic_energy": "Tm 96%"}, {"frequency_cm-1": 81, "symmetry": "B3u (∥ a)", "relative_intensity": 0, "raman_active": false, "kinetic_energy": "Tm 84%"}, {"frequency_cm-1": 85, "symmetry": "B3g", "relative_intensity": null, "raman_active": true, "kinetic_energy": "Tm 97%"}, {"frequency_cm-1": 87, "symmetry": "B2u (∥ b)", "relative_intensity": 0, "raman_active": false, "kinetic_energy": "Tm 66%, Ba 32%"}, {"frequency_cm-1": 93, "symmetry": "Ag", "relative_intensity": null, "raman_active": true, "kinetic_energy": "Ba 76%, Tm 24%"}, {"frequency_cm-1": 95, "symmetry": "B2g", "relative_intensity": null, "raman_active": true, "kinetic_energy": "Tm 62%, Ba 36%"}, {"frequency_cm-1": 95, "symmetry": "B3g", "relative_intensity": null, "raman_active": true, "kinetic_energy": "Tm 97%"}, {"frequency_cm-1": 98, "symmetry": "B1u (∥ c)", "relative_intensity": 0, "raman_active": false, "kinetic_energy": "Tm 86%"}, {"frequency_cm-1": 101, "symmetry": "B1g", "relative_intensity": null, "raman_active": true, "kinetic_energy": "Tm 87%"}, {"frequency_cm-1": 102, "symmetry": "B2g", "relative_intensity": null, "raman_active": true, "kinetic_energy": "Tm 54%, Ba 44%"}, {"frequency_cm-1": 117, "symmetry": "Ag", "relative_intensity": null, "raman_active": true, "kinetic_energy": "Tm 50%, Ba 49%"}, {"frequency_cm-1": 120, "symmetry": "B3u (∥ a)", "relative_intensity": 0, "raman_active": false, "kinetic_energy": "Tm 59%, Ba 31%"}, {"frequency_cm-1": 125, "symmetry": "B1u (∥ c)", "relative_intensity": 2, "raman_active": false, "kinetic_energy": "Tm 68%, Ba 21%"}, {"frequency_cm-1": 130, "symmetry": "B2g", "relative_intensity": null, "raman_active": true, "kinetic_energy": "Tm 45%, Ba 41%"}, {"frequency_cm-1": 142, "symmetry": "B1u (∥ c)", "relative_intensity": 3, "raman_active": false, "kinetic_energy": "Ba 53%, Tm 40%"}, {"frequency_cm-1": 153, "symmetry": "Ag", "relative_intensity": null, "raman_active": true, "kinetic_energy": "Tm 93%"}, {"frequency_cm-1": 155, "symmetry": "B3u (∥ a)", "relative_intensity": 6, "raman_active": false, "kinetic_energy": "Ba 67%, Tm 24%"}, {"frequency_cm-1": 163, "symmetry": "B2g", "relative_intensity": null, "raman_active": true, "kinetic_energy": "Ba 59%, Tm 37%"}, {"frequency_cm-1": 169, "symmetry": "B2g", "relative_intensity": null, "raman_active": true, "kinetic_energy": "Tm 83%"}, {"frequency_cm-1": 172, "symmetry": "B3u (∥ a)", "relative_intensity": 0, "raman_active": false, "kinetic_energy": "Tm 61%, Ba 31%"}, {"frequency_cm-1": 176, "symmetry": "Ag", "relative_intensity": null, "raman_active": true, "kinetic_energy": "Tm 62%, Ba 22%, O 17%"}, {"frequency_cm-1": 179, "symmetry": "B1u (∥ c)", "relative_intensity": 0, "raman_active": false, "kinetic_energy": "Ba 52%, Tm 39%"}, {"frequency_cm-1": 186, "symmetry": "B2g", "relative_intensity": null, "raman_active": true, "kinetic_energy": "Tm 90%"}, {"frequency_cm-1": 187, "symmetry": "Ag", "relative_intensity": null, "raman_active": true, "kinetic_energy": "Tm 60%, O 22%, Ba 18%"}, {"frequency_cm-1": 226, "symmetry": "B1u (∥ c)", "relative_intensity": 3, "raman_active": false, "kinetic_energy": "O 94%"}, {"frequency_cm-1": 226, "symmetry": "B2g", "relative_intensity": null, "raman_active": true, "kinetic_energy": "O 86%"}, {"frequency_cm-1": 245, "symmetry": "B3u (∥ a)", "relative_intensity": 10, "raman_active": false, "kinetic_energy": "O 83%, Tm 16%"}, {"frequency_cm-1": 250, "symmetry": "Ag", "relative_intensity": null, "raman_active": true, "kinetic_energy": "O 79%, Tm 18%"}, {"frequency_cm-1": 251, "symmetry": "B3u (∥ a)", "relative_intensity": 10, "raman_active": false, "kinetic_energy": "O 86%"}, {"frequency_cm-1": 257, "symmetry": "B2u (∥ b)", "relative_intensity": 100, "raman_active": false, "kinetic_energy": "O 88%", "motion": "stretches Tm–O"}, {"frequency_cm-1": 270, "symmetry": "B1u (∥ c)", "relative_intensity": 67, "raman_active": false, "kinetic_energy": "O 85%, Tm 15%"}, {"frequency_cm-1": 273, "symmetry": "Au", "relative_intensity": null, "raman_active": false, "kinetic_energy": "O 93%", "motion": "stretches Tm–O"}, {"frequency_cm-1": 278, "symmetry": "Ag", "relative_intensity": null, "raman_active": true, "kinetic_energy": "O 76%, Tm 21%"}, {"frequency_cm-1": 282, "symmetry": "Au", "relative_intensity": null, "raman_active": false, "kinetic_energy": "O 93%", "motion": "stretches Tm–O"}, {"frequency_cm-1": 289, "symmetry": "B1u (∥ c)", "relative_intensity": 2, "raman_active": false, "kinetic_energy": "O 88%", "motion": "stretches Tm–O"}, {"frequency_cm-1": 290, "symmetry": "B3u (∥ a)", "relative_intensity": 59, "raman_active": false, "kinetic_energy": "O 91%", "motion": "stretches Tm–O"}, {"frequency_cm-1": 295, "symmetry": "B1g", "relative_intensity": null, "raman_active": true, "kinetic_energy": "O 96%", "motion": "stretches Tm–O"}, {"frequency_cm-1": 298, "symmetry": "B2u (∥ b)", "relative_intensity": 1, "raman_active": false, "kinetic_energy": "O 97%", "motion": "stretches Tm–O"}, {"frequency_cm-1": 302, "symmetry": "B3g", "relative_intensity": null, "raman_active": true, "kinetic_energy": "O 98%", "motion": "stretches Tm–O"}, {"frequency_cm-1": 325, "symmetry": "B2g", "relative_intensity": null, "raman_active": true, "kinetic_energy": "O 95%", "motion": "stretches Tm–O"}, {"frequency_cm-1": 332, "symmetry": "B3g", "relative_intensity": null, "raman_active": true, "kinetic_energy": "O 98%", "motion": "stretches Tm–O"}, {"frequency_cm-1": 334, "symmetry": "B3u (∥ a)", "relative_intensity": 1, "raman_active": false, "kinetic_energy": "O 94%", "motion": "stretches Tm–O"}, {"frequency_cm-1": 335, "symmetry": "Ag", "relative_intensity": null, "raman_active": true, "kinetic_energy": "O 99%", "motion": "stretches Tm–O"}, {"frequency_cm-1": 337, "symmetry": "B2g", "relative_intensity": null, "raman_active": true, "kinetic_energy": "O 97%", "motion": "stretches Tm–O"}, {"frequency_cm-1": 337, "symmetry": "B1g", "relative_intensity": null, "raman_active": true, "kinetic_energy": "O 99%", "motion": "stretches Tm–O"}, {"frequency_cm-1": 349, "symmetry": "Au", "relative_intensity": null, "raman_active": false, "kinetic_energy": "O 100%", "motion": "stretches Tm–O"}, {"frequency_cm-1": 350, "symmetry": "B2u (∥ b)", "relative_intensity": 0, "raman_active": false, "kinetic_energy": "O 100%", "motion": "stretches Tm–O"}, {"frequency_cm-1": 366, "symmetry": "Ag", "relative_intensity": null, "raman_active": true, "kinetic_energy": "O 97%", "motion": "stretches Tm–O"}, {"frequency_cm-1": 371, "symmetry": "B1u (∥ c)", "relative_intensity": 0, "raman_active": false, "kinetic_energy": "O 95%", "motion": "stretches Tm–O"}, {"frequency_cm-1": 383, "symmetry": "B1u (∥ c)", "relative_intensity": 15, "raman_active": false, "kinetic_energy": "O 98%", "motion": "stretches Tm–O"}, {"frequency_cm-1": 383, "symmetry": "B2u (∥ b)", "relative_intensity": 0, "raman_active": false, "kinetic_energy": "O 99%", "motion": "stretches Tm–O"}, {"frequency_cm-1": 385, "symmetry": "B1g", "relative_intensity": null, "raman_active": true, "kinetic_energy": "O 99%", "motion": "stretches Tm–O"}, {"frequency_cm-1": 385, "symmetry": "Au", "relative_intensity": null, "raman_active": false, "kinetic_energy": "O 99%", "motion": "stretches Tm–O"}, {"frequency_cm-1": 385, "symmetry": "B3g", "relative_intensity": null, "raman_active": true, "kinetic_energy": "O 100%", "motion": "stretches Tm–O"}, {"frequency_cm-1": 395, "symmetry": "B3g", "relative_intensity": null, "raman_active": true, "kinetic_energy": "O 99%", "motion": "stretches Tm–O"}, {"frequency_cm-1": 396, "symmetry": "B2g", "relative_intensity": null, "raman_active": true, "kinetic_energy": "O 96%", "motion": "stretches Tm–O"}, {"frequency_cm-1": 397, "symmetry": "B1g", "relative_intensity": null, "raman_active": true, "kinetic_energy": "O 100%", "motion": "stretches Tm–O"}, {"frequency_cm-1": 422, "symmetry": "Ag", "relative_intensity": null, "raman_active": true, "kinetic_energy": "O 99%", "motion": "stretches Tm–O"}, {"frequency_cm-1": 426, "symmetry": "B3u (∥ a)", "relative_intensity": 6, "raman_active": false, "kinetic_energy": "O 98%", "motion": "stretches Tm–O"}, {"frequency_cm-1": 442, "symmetry": "B2g", "relative_intensity": null, "raman_active": true, "kinetic_energy": "O 99%", "motion": "stretches Tm–O"}, {"frequency_cm-1": 444, "symmetry": "Ag", "relative_intensity": null, "raman_active": true, "kinetic_energy": "O 99%", "motion": "stretches Tm–O"}, {"frequency_cm-1": 469, "symmetry": "B3u (∥ a)", "relative_intensity": 0, "raman_active": false, "kinetic_energy": "O 95%", "motion": "stretches Tm–O"}, {"frequency_cm-1": 481, "symmetry": "B1u (∥ c)", "relative_intensity": 1, "raman_active": false, "kinetic_energy": "O 94%"}, {"frequency_cm-1": 491, "symmetry": "B2g", "relative_intensity": null, "raman_active": true, "kinetic_energy": "O 96%", "motion": "stretches Tm–O"}, {"frequency_cm-1": 498, "symmetry": "Ag", "relative_intensity": null, "raman_active": true, "kinetic_energy": "O 100%", "motion": "stretches Tm–O"}, {"frequency_cm-1": 549, "symmetry": "B1u (∥ c)", "relative_intensity": 0, "raman_active": false, "kinetic_energy": "O 98%", "motion": "stretches Tm–O"}, {"frequency_cm-1": 551, "symmetry": "B3u (∥ a)", "relative_intensity": 0, "raman_active": false, "kinetic_energy": "O 93%", "motion": "stretches Tm–O"}, {"frequency_cm-1": 553, "symmetry": "B2g", "relative_intensity": null, "raman_active": true, "kinetic_energy": "O 97%", "motion": "stretches Tm–O"}, {"frequency_cm-1": 578, "symmetry": "B3u (∥ a)", "relative_intensity": 0, "raman_active": false, "kinetic_energy": "O 100%", "motion": "stretches Tm–O"}, {"frequency_cm-1": 579, "symmetry": "B2g", "relative_intensity": null, "raman_active": true, "kinetic_energy": "O 97%", "motion": "stretches Tm–O"}, {"frequency_cm-1": 580, "symmetry": "B1u (∥ c)", "relative_intensity": 0, "raman_active": false, "kinetic_energy": "O 97%", "motion": "stretches Tm–O"}, {"frequency_cm-1": 585, "symmetry": "Ag", "relative_intensity": null, "raman_active": true, "kinetic_energy": "O 98%", "motion": "stretches Tm–O"}]}, "structure": {"cell": {"a": 10.304, "b": 3.39, "c": 11.943}, "sites": [["Ba", "4c", 0.2466, 0.25, 0.1497], ["Tm", "4c", 0.0725, 0.25, 0.3894], ["Tm", "4c", 0.0781, 0.25, 0.892], ["O", "4c", 0.0695, 0.25, 0.5737], ["O", "4c", 0.2908, 0.25, 0.8453], ["O", "4c", 0.3866, 0.25, 0.5176], ["O", "4c", 0.4808, 0.25, 0.2828]], "relaxed_in": "r²SCAN", "starting_structure": "a calculated one from the Materials Project"}, "ground_state": {"method": "r²SCAN", "program": "our DFT code", "energy_above_hull_meV_per_atom": 0, "magnetic_order_without_4f_moments": "none"}, "notes_on_the_results": {"notes": ["The Born charges, as means over directions and each element's atoms, are 2.69 for Ba, 3.74 for Tm and −2.54 for O. A line's dipole needn't follow from the mean Born charges, since their principal values run from −3.04 to −2.07 for O.", "The remaining notes are on the crystal's structure and ground state.", "Learned potentials relaxed some other structures of this formula and put them higher, and DFT didn't calculate them, so one may still be lower."]}, "run_times": {"this_property": ["Our DFT code, r²SCAN DFPT Γ-point phonons, permittivity and Born charges with their ground state (28 atoms, 24 k-points, 160-point k-mesh for the field's response in a reduced basis): 22 min on 16 vCPUs (Intel Xeon)."]}}